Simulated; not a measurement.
{"formula": "Ho3Ni6Si2", "space_group": "Im-3m", "property": "orbital make-up of the electronic states", "method": {"name": "r²SCAN, with Löwdin's projections of the states", "program": "our DFT code", "known_error": "In our tests on 61 crystals, our DFT code and VASP agreed within 0.05 eV on a centre and 1 point on a share nine times in ten, but another choice of orbitals often changes a share by 10 to 60% of itself, and typically moves a centre by 0.1 eV, or by 0.3 for an early metal's d and 0.7 for a metal's p."}, "notes": ["Our DFT code projects the states on free atoms' orbitals, made orthogonal by Löwdin's method, and our own script averages over energy, so counts and shares are approximate.", "A shell's centre is the mean energy of the middle 80% of its filled states, over all its element's atoms, and its marks are the means around their 10% and 90% points. Its count includes its share of the bonds, so a formally empty shell has one too.", "Energies are from the Fermi level, and states are counted down to −12 eV, or −17 for Ho 5d and Si 3p. A shell may have gaps between its marks, so its centre is a mean and needn't be a level. Weight in a distant band can pull a mark far out, and the centre too.", "Densities of states are of both spins, and are converged to about 5%, except beside narrow peaks and in dips. Those at the Fermi level are averaged over about 0.1 eV, so beside a steep edge they take in its tail.", "The rest of the states lies in shells that aren't named, such as most elements' outer s, or in no orbital, as between the atoms. Most metals' empty p shells aren't projected on, so their neighbours' counts and shares take in part of that weight.", "The d shell of Ho is wide enough to take in part of the neighbours' states, so its weight in the filled states and at the Fermi level can be too high.", "The remaining notes are on the crystal's structure and ground state.", "Ho is calculated as trivalent, with its 4f electrons held in the core, so their moment and levels are left out. Its PAW file is pslibrary's, regenerated with an added f projector that was set by agreement with VASP."], "values": {"filled_shells": {"Ho 5d": {"electrons_per_atom": 2.3, "centre_eV": -2.64, "lower_mark_eV": -6.4, "upper_mark_eV": -0.5}, "Ni 3d": {"electrons_per_atom": 8.9, "centre_eV": -2.2, "lower_mark_eV": -3.7, "upper_mark_eV": -1.0}, "Si 3p": {"electrons_per_atom": 3.2, "centre_eV": -3.86, "lower_mark_eV": -5.9, "upper_mark_eV": -0.7}}, "states_at_the_fermi_level_per_eV_per_atom": 0.25, "mean_states_per_eV_per_atom_in_ranges_from_the_fermi_level": {"−1.5 to 0 eV": 1.12, "−0.3 to 0 eV": 0.43, "0 to 0.3 eV": 0.85, "0 to 1.5 eV": 0.49}, "shares_at_the_fermi_level_percent": {"Ni 3d": 54, "Ho 5d": 19, "Si 3p": 18, "the rest": 9}, "states_at_the_fermi_level_per_eV_per_atom_of_its_element": {"Ho 5d": 0.18, "Ni 3d": 0.25, "Si 3p": 0.25}}, "structure": {"cell": {"a": 8.674}, "sites": [["Ho", "12e", 0.2873, 0, 0], ["Ni", "24h", 0, 0.3302, 0.3302], ["Si", "8c", 0.25, 0.25, 0.25]], "relaxed_in": "r²SCAN", "starting_structure": "a calculated one from the Materials Project"}, "ground_state": {"method": "r²SCAN", "program": "our DFT code", "energy_above_hull_meV_per_atom": 0, "magnetic_order_without_4f_moments": "none"}, "notes_on_the_results": {"notes": ["Within 1.5 eV of the Fermi level the density of states, per eV and atom and averaged over about 0.1 eV, is highest (2.84) at −1.45 eV. It stays above half of that from −2.98 to −1.07 eV, which reaches beyond those 1.5 eV. Within 1.5 eV of the Fermi level it is lowest (0.19) at +1.10 eV."]}, "run_times": {"this_property": ["Our DFT code, r²SCAN single point with density of states (22 atoms, 6×6×6 k-mesh, 11×11×11 k-mesh for the density of states): 28 s on 16 vCPUs (AMD EPYC)."]}}